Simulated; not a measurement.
{"step": "(CH3)2NNH2* → CH3N(CH2)NH2* + H*", "covered_by": "cymene*, 1 in the cell, or 0.6 a nm²", "abbreviations": {"cymene": "p-cymene, C10H14"}, "face": "Ru(0001)", "about": "Part of a network of reactions for the thermal atomic layer deposition of Ru on itself. The slab was cut from the crystal at rev-vdW-DF2's lattice (a = 2.711, c = 4.276 Å), and is 6.4 Å thick, with its lowest 50% of atoms held. In rev-vdW-DF2's tests of this slab with Cl, CO and an adatom, a finer k-mesh than the energies' moved an energy of adsorption by up to 0.01 eV (0.5%), a wider cell (where the site was the same) by 0.01 eV (0.6%), and more held layers by 0.07 eV (3.3%), where the percentages are of those energies' mean size.", "method": "Plane-wave PAW DFT in our DFT code. rev-vdW-DF2 made the structures and vibrations, from starts that learned potentials proposed, and r²SCAN+rVV10, optB88-vdW and RPBE are single points on those structures. optB88-vdW is close kin to rev-vdW-DF2, so their agreement shows little. RPBE has no dispersion, so it binds large fragments too weakly, to the slab and to each other. A star marks what is adsorbed. Energies are electronic, with no zero-point energy unless they say so. PET-MAD ran with D3 dispersion. The slab is Ru100, with its lowest 50 atoms held, in a cell of 1.59 nm² by 25 Å, with a dipole correction. Its k-mesh is 2×2 shifted for structures and 3×3 shifted for energies, which are extrapolated from a Gaussian smearing of 0.2 eV. Each energy had a search for lower electronic states. rev-vdW-DF2's also tested for a magnet, and the other methods have spin only where it found one. In a bond or a structure the slab's atoms are marked (s) and the layer's (l), and z is from the slab's highest atom under the layer alone. Atoms count as bonded within 1.22 times the sum of their covalent radii plus 0.1 Å, and hollows of different stacking aren't told apart. Wavenumbers are with the slab held still, so by the reduced mass the stretch of a bond to one of its atoms is too low, by up to about half where that atom is much the lighter. The layer is held still too, so the stretch of a heavy atom's bond to one of its light atoms can be several times too low. The layer's copies are spectators, and whatever the equation names is added to them. Every structure has that same count, which stay whole on the slab but are arranged anew, and its energy is taken against the layer alone, as its own search arranged it, which needn't be the lowest way. What is added can squeeze the spectators into the rest of a small cell, which can cost more than on a wide face at this coverage. Only a metal atom that is added, bare or in a complex, may bond to spectators, and not if one of its ligands is their like. Any other bond to one counts as another species, and so as another step. Whether such a layer would form, or last at a process's temperature, isn't tested here. Each reactant and product is at its lowest found, in a cell of its own with the whole layer.", "the_layer_alone_in_rev-vdW-DF2": {"copies_by_their_bonds": {"C to 1 Ru (×5); H to 1 Ru": 1}}, "search": "The learned potential PET-MAD began 18 scans and 40 guesses with the bonds half made, tried tops in 112 further arrangements of the spectators, and refined the lowest. DFT tried 3 of its lowest paths, and a lower one may exist. Moves between sites, of the spectators too, are taken to be faster than the step.", "known_errors": ["Against 15 barriers of small molecules on Ru, Rh, Ir and NiAl, derived from measurements (three are those of functionals that match molecular beams, one of them RPBE), the mean absolute error was 0.41 eV (46% of the mean size) in rev-vdW-DF2, 0.50 (55%) in r²SCAN+rVV10, 0.35 (39%) in optB88-vdW and 0.16 (18%) in RPBE. On average rev-vdW-DF2 put the 7 from the gas 0.56 eV (77%) too low, the 5 splittings on the surface 0.29 eV (31%) too low and the 3 recombinations 0.28 eV (22%) too high. In rev-vdW-DF2, 29 differences between them of over 0.2 eV (0.87 on average) were 58% off, and 86% had the right sign. So rev-vdW-DF2 missed our pass mark (0.2 eV and 25%, with differences under 50% off and 85% right in sign). RPBE met it. Trends between faces are barely tested. No measured case had a halogen, a precursor or a large ligand, or was on Mo or a silicide.", "That check is of clean faces. Among spectators only two values were checked, water's binding among O on Ru and CO's barrier to burning among O on Rh (with 0.44 of a layer, against the measured 0.5), and the mean absolute error was 0.18 eV (20% of the mean size) in rev-vdW-DF2, 0.33 (37%) in r²SCAN+rVV10, 0.18 (21%) in optB88-vdW and 0.27 (30%) in RPBE. These are too few for a pass.", "A lower arrangement may exist. A fragment that is no step's reactant has seldom had such a start.", "Of 161 random states and tops on covered faces, a search twice as long from another seed found one lower by over 0.1 eV for 29 (18%), by 1.12 eV at most, and only a higher one for 25. It found one for 1 of the 2 that had none.", "In 14 random cases with no spin in the narrower cells, VASP's r²SCAN+rVV10 gave the saddles' heights over their two ends within 0.008 eV of this program's on average (1.0% of their mean size), and 0.04 eV at worst."], "outcome": "The top is a saddle that was converged on DFT's forces, with a negative curvature along its mode. DFT relaxations from its two sides gave the structures before and after it. Those could stop at 0.05 eV/Å, so either may be a shelf and no true minimum.", "top_above_the_reactants_eV": {"covered": {"rev-vdW-DF2": 0.62, "r²SCAN+rVV10": 0.63, "optB88-vdW": 0.71, "RPBE": 0.71, "range": "0.09 eV, 13% of their mean size (0.09 eV without RPBE)"}, "clean": {"rev-vdW-DF2": 0.55, "r²SCAN+rVV10": 0.54, "optB88-vdW": 0.66, "RPBE": 0.7}}, "top_above_the_free_molecule_eV": {"covered": {"rev-vdW-DF2": -0.91, "r²SCAN+rVV10": -1.12, "optB88-vdW": -0.85, "RPBE": 0.53, "range": "1.65 eV, 194% of their mean size (0.27 eV without RPBE)", "signs": "differ, but only by RPBE's"}, "clean": {"rev-vdW-DF2": -1.26, "r²SCAN+rVV10": -1.52, "optB88-vdW": -1.15, "RPBE": 0.21}}, "rise_of_the_top_from_the_clean_face_eV": {"rev-vdW-DF2": 0.35, "r²SCAN+rVV10": 0.4, "optB88-vdW": 0.29, "RPBE": 0.32, "range": "0.11 eV, 32% of their mean size (0.11 eV without RPBE)", "signs": "agree"}, "rates": {"about": "By transition-state theory, at kT/h over the highest in free energy of the top and the two sides, with no tunnelling, diffusion or count of equivalent paths. Where two fragments meet, a constant is per site, and is to be multiplied by both coverages. The adsorbate's atoms vibrate harmonically on a rigid slab, with imaginary modes and those under 50 cm⁻¹ raised to that, which understates the entropy of what is loosely bound. They leave out the layer's own vibrations and the entropy of its arrangements. The products apart have no energy here, so no rise to them is counted.", "°C": [200, 300, 400], "forward": {"rev-vdW-DF2_zero_point_change_to_the_top_eV": -0.16, "rev-vdW-DF2_prefactor_over_the_top_at_300_°C_per_s": "3.1e+12", "log10_rate_constant_per_s": {"rev-vdW-DF2": [7.6, 8.5, 9.1], "r²SCAN+rVV10": [7.4, 8.4, 9.0], "optB88-vdW": [6.6, 7.7, 8.4], "RPBE": [6.6, 7.7, 8.4], "range": [1.0, 0.8, 0.7], "range_without_RPBE": [1.0, 0.8, 0.7]}}, "from_the_gas": {"about": "Of an ideal gas that is trapped at every collision, and then either leaves or takes this step, on 15 sites a nm². It assumes a free way to where the path begins, which may be a ready hole in the layer, so the real chance may be orders of magnitude lower.", "collisions_per_site_and_s_at_10_Pa": [10000.0, 9500.0, 8700.0], "log10_chance_per_collision_if_the_way_in_is_free": {"rev-vdW-DF2": [0.0, 0.0, 0.0], "r²SCAN+rVV10": [0.0, 0.0, 0.0], "optB88-vdW": [0.0, 0.0, 0.0], "RPBE": [-10.4, -9.4, -8.7], "range": [10.4, 9.4, 8.7], "range_without_RPBE": [0.0, 0.0, 0.0]}}}, "in_rev-vdW-DF2": {"apart": {"(CH3)2NNH2*": "N to 1 Ru (×2)", "H*": "H to 3 Ru"}, "along_the_path": {"before": {"eV_against_the_top_on_the_structures_mesh": -0.57, "parting_C6–H7_Å": 1.1, "bonded": "N to 1 Ru (×2)"}, "top": {"eV_against_the_top_on_the_structures_mesh": 0.0, "parting_C6–H7_Å": 1.45, "bonded": "N to 1 Ru (×2); C to 1 Ru; H to 1 Ru"}, "after": {"eV_against_the_top_on_the_structures_mesh": -1.0, "parting_C6–H7_Å": 2.72, "bonded": "N to 1 Ru (×2); C to 1 Ru; H to 3 Ru"}}, "at_the_top": {"bonds_to_the_slab_Å": {"N5–Ru(s)": [2.26], "C6–Ru(s)": [2.27], "H7–Ru(s)": [1.68], "N10–Ru(s)": [2.2]}, "own_bonds_Å": {"C1–N5": 1.48, "N5–C6": 1.48, "N5–N10": 1.46}, "bader_charge_e": -0.01, "bader_charges_e": {"C1": 0.28, "N5": -0.64, "C6": 0.14, "N10": -0.68}, "work_function_eV": {"the_layer_alone": 4.25, "with_it": 3.56}, "wavenumbers_cm-1": "950i 113 133 138 212 270 301 323 353 445 487 568 595 779 780 927 1007 1035 1101 1122 1184 1198 1278 1378 1399 1418 1433 1539 1879 2814 2891 2981 2999 3034 3176 3269", "to_the_nearest_spectators_Å": ["H8–H(l) 2.27"], "structure_Å": "C1 0.00 0.00 3.21; H2 -0.46 0.29 4.18; H3 0.99 0.46 3.09; H4 0.12 -1.09 3.16; N5 -0.86 0.42 2.08; C6 -2.22 -0.15 2.18; H7 -3.29 0.56 1.50; H8 -2.14 -1.24 2.26; H9 -2.70 0.22 3.12; N10 -1.03 1.87 2.05; H11 -0.10 2.30 2.21; H12 -1.67 2.17 2.80; Ru(s) -0.18 -0.02 -0.02; Ru(s) -2.88 -0.06 0.00; Ru(s) -1.51 2.35 -0.04; H(l) -3.85 -2.73 2.46"}}, "notes": ["Some of the clean face's values are from a cell of another width."], "doubts": ["The barrier to getting through the layer from the gas has no estimate here, and may be what limits this step."], "run_times": ["a search for a fragment's layers with the learned potential PET-MAD (244 atoms): 3,726 s on 16 vCPUs (AMD EPYC).", "anneals by molecular dynamics, and relaxations with a learned potential, and not DFT (124 atoms): 136 s on one shared H100.", "relaxations with a learned potential, and not DFT (124 atoms): 2 s on one shared H100.", "rev-vdW-DF2 relaxation of a slab in our DFT code, 5 runs (124 atoms): 252 to 509 s each on 16 vCPUs (AMD EPYC).", "a run of our DFT code that needed more memory (124 atoms): 637 s on 16 vCPUs (AMD EPYC).", "rev-vdW-DF2 single point on a slab in our DFT code, with a search for lower electronic states (124 atoms): 344 s on 32 vCPUs (AMD EPYC).", "a search for a fragment's poses with the learned potential PET-MAD (112 atoms): 613 s on 16 vCPUs (AMD EPYC).", "a search for a step's saddles with the learned potential PET-MAD, 2 runs (112 to 136 atoms): 1,341 to 2,380 s each on 16 vCPUs (Intel Xeon).", "a search for a fragment's poses among spectators with the learned potential PET-MAD (136 atoms): 448 s on 16 vCPUs (AMD EPYC).", "rev-vdW-DF2 search for a saddle and its ends in our DFT code, with the learned potential PET-MAD choosing the steps (136 atoms): 2,220 s on 16 vCPUs (AMD EPYC).", "r²SCAN+rVV10 single point on a slab in our DFT code, with a search for lower electronic states, 2 runs (124 to 136 atoms): 345 to 1,022 s each on 16 vCPUs (AMD EPYC, Intel Xeon).", "optB88-vdW single point on a slab in our DFT code, with a search for lower electronic states, 2 runs (124 to 136 atoms): 95 to 142 s each on 16 vCPUs (AMD EPYC).", "RPBE single point on a slab in our DFT code, with a search for lower electronic states, 2 runs (124 to 136 atoms): 77 to 169 s each on 16 vCPUs (AMD EPYC, Intel Xeon).", "rev-vdW-DF2 single point on a slab in our DFT code, with a search for lower electronic states, 2 runs (124 to 136 atoms): 85 to 2,029 s each on 16 vCPUs (AMD EPYC, Intel Xeon).", "rev-vdW-DF2 force constants of an adsorbate by finite differences in our DFT code, 2 runs (136 atoms): 2,595 to 4,342 s each on 16 vCPUs (Intel Xeon)."]}